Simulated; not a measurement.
{"formula": "Ba6Co2ON6", "space_group": "R-3", "property": "relaxed structure and formation energy", "method": {"name": "r²SCAN", "program": "dft", "known_error": "On magnetic metals in our tests, it missed measured formation enthalpies by 0.08 eV per atom and volumes by 2% on average. Its competing phases and elements may have used any of our builds. Put on one zero, their energies agreed within 0.13 meV per atom in nine of ten, but about one magnetic run in fifty ended in another state."}, "notes": ["The hull is built from a list of measured and predicted phases of these elements, in the same method. Most of those were relaxed by a learned potential and then loosely by DFT, which in a few left the potential's cell as it was.", "In our tests the cohesive energies of 22 transition metals missed by 0.4 eV per atom on average, and a compound carries its elements' errors in proportion.", "The states at the Fermi level are averaged over about 0.1 eV.", "Our list of phases has no other structure of this formula, so none was compared.", "r²SCAN can give a metal moments that are too large, or that the real one lacks, and can choose the wrong order."], "caution": "Some of these results are doubtful; see the notes after them.", "structure": {"cell": {"a": 7.941, "c": 17.164}, "sites": [["Ba", "18f", 0.0173, 0.4169, 0.7491], ["Co", "6c", 0, 0, 0.248], ["O", "3a", 0, 0, 0], ["N", "18f", 0.0059, 0.219, 0.247]], "relaxed_in": "r²SCAN", "before_relaxation": {"source": "a calculated one from the Open Quantum Materials Database", "space_group": "R-3", "cell": {"a": 7.95, "c": 17.204}, "sites": [["Ba", "18f", 0.0169, 0.4152, 0.7492], ["Co", "6c", 0, 0, 0.2483], ["O", "3a", 0, 0, 0], ["N", "18f", 0.0071, 0.2216, 0.247]]}}, "values": {"formation_energy_eV_per_atom": -0.868, "energy_above_hull_meV_per_atom": 35, "cohesive_energy_eV_per_atom": 4.42, "band_gap_eV": 0.0, "states_at_fermi_level_per_eV_per_atom": 0.3, "unenhanced_sommerfeld_coefficient_mJ_per_K2_per_mol_of_atoms": 0.71, "density_g_per_cm3": 5.54, "volume_Å3_per_atom": 20.83, "magnetic_order": "ferromagnetic", "kind_of_order_is_decided_in_this_method": false, "net_moment_μB_per_formula_unit": 6.0, "dimensions_of_bonding": 3, "is_polar": false, "nearest_neighbours_Å": {"Co–N": 1.72, "Ba–O": 2.69}, "neighbours": {"Ba": "1 O at 2.69 Å and 5 N at 2.79 to 3.05 Å", "Co": "3 N at 1.72 Å [CoN₃ trigonal plane]", "O": "6 Ba at 2.69 Å", "N": "1 Co at 1.72 Å and 5 Ba at 2.79 to 3.05 Å"}, "shortest_distances_of_other_pairs_Å": {"Ba–Co": 3.24, "Ba–Ba": 3.64}, "lowest_mixture_of_other_formulas": [{"formula": "Ba3CoN3", "space_group": "P6_3/m", "share_of_atoms": 0.467, "formation_energy_eV_per_atom": -0.617, "structure_is_from": "the Materials Project"}, {"formula": "BaN2", "space_group": "C2/c", "share_of_atoms": 0.2, "formation_energy_eV_per_atom": -0.68, "structure_is_from": "the Materials Project"}, {"formula": "BaCoN", "space_group": "Pnma", "share_of_atoms": 0.2, "formation_energy_eV_per_atom": -0.553, "structure_is_from": "the Materials Project"}, {"formula": "BaO", "space_group": "Fm-3m", "share_of_atoms": 0.133, "formation_energy_eV_per_atom": -2.759, "structure_is_from": "the Materials Project"}], "energy_above_that_mixture_meV_per_atom": 35}, "notes_on_the_results": {"notes": ["A learned potential took the relaxation's first steps, and DFT finished it. Its relaxation looked for no distortion of lower symmetry, except any that an order of spins or orbitals brings. A separate calculation of its harmonic phonons, in the same method, gave an imaginary mode. That may mean that the crystal would distort at 0 K, but in a metal or a magnet it can also be only an error of that calculation. These values are for the structure as given.", "Another state ties with parallel spins, which are shown by convention.", "Through its 1 O and 5 N, Ba shares faces with 2 Ba, edges with 6 Ba and 1 Co, and corners with 7 Ba (Ba–N/O–Ba 97 to 180°) and 3 Co. Through its 3 N, Co shares edges with 3 Ba, and corners with 9 Ba.", "The formation energy is relative to bcc Ba, ferromagnetic fcc Co (lower in r²SCAN than its usual form), O₂ molecules and N₂ molecules.", "The magnetic order is undecided, since the lowest states are too close to rank with confidence.", "A distortion to a lower symmetry strains the crystal by up to 0.5% and shifts atoms by up to 0.03 Å, which is averaged out in the structure that is given.", "Its Fermi level lies about 0.9 eV above a gap of about 0.4 eV, with 2 electrons between them for every 15 atoms.", "Without a U, r²SCAN may turn an insulating nitride with moments into a metal: in our tests HSE06 opened a gap of over 0.3 eV in 12 of 40 such metals."]}, "run_times": {"relaxation_and_ground_state": ["The learned potential PET-OMat, first guess at the structure, which DFT may not use (15 atoms): 15 s on 4 vCPUs (AMD EPYC).", "r²SCAN single point, 3 runs (15 atoms): from 11 s (3×3×3 k-mesh, spin-polarised) to 21 s (4×4×4 k-mesh, spin-polarised, light settings) on 4 vCPUs (AMD EPYC), summing to 48 s.", "r²SCAN single point, 36 runs (spin-polarised): from 9 s (15 atoms, 162 k-points, light settings) to 3.6 min (30 atoms, 200 k-points) on 16 vCPUs (AMD EPYC), summing to 21 min.", "r²SCAN relaxation, 6 runs (spin-polarised): from 18 s (15 atoms, 5×5×5 k-mesh, 5 steps) to 2.2 min (30 atoms, 60 k-points, 6 steps) on 16 vCPUs (AMD EPYC), summing to 7.9 min.", "r²SCAN relaxation, 2 runs (15 atoms, spin-polarised): 6.3 min (400 k-points, 2 steps) and 16 min (5×5×5 k-mesh, 17 steps) on 16 vCPUs (AMD EPYC).", "r²SCAN single point with band energies, 2 runs (15 atoms, 7×7×7 k-mesh, spin-polarised): 60 s (bands at 22 k-points) and 1.8 min (bands at 421 k-points) on 16 vCPUs (AMD EPYC).", "Together these used 14 vCPU-hours."]}}